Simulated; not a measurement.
{"material": "amorphous Hf₆₈Al₁₇Zr₁₅ oxide", "family": "amorphous high-κ oxides", "design": {"base": "Hf", "second": "Al", "second_percent": 17, "third": "Zr", "third_percent": 15, "fourth": null, "fourth_percent": 0, "nitrogen": 0}, "nominal_atomic_percent": {"Al": 5.83, "Hf": 23.33, "O": 65.69, "Zr": 5.15}, "method": "The learned potential PET-MAD-S 1.6 cooled 6 melts of about 100 atoms (starting temperature 3800 to 4500 K) at 84 to 98 K/ps, with its pressure corrected to DFT's, to 45% of their starting temperature, and then to 300 K in a few ps. r²SCAN+rVV10 then relaxed each glass's atoms and volume at 0 K. Springs kept the hot anions from pairing. So fast a quench leaves more disorder than a real glass has, and the composition may really crystallise or unmix. VASP then calculated the cells in r²SCAN+rVV10 at one k-point, without spin. A cell counts as relaxed if no force is over 0.15 eV/Å. A learned potential proposes how the ions follow a strain or a field, and directions in which it slides are pinned. That can leave one cell's modulus a fifth too high. The moduli are Voigt's averages, an upper bound. Neighbours are counted within 1.32 times the cation's usual distance to its three nearest anions, and their means are over the cations. The mean bond length averages each kind of bond's median. The formation energy is from the elements' crystals and molecules, whose runs had their own cutoff and k-meshes, with no correction. The electrons' responses are plain r²SCAN's. The spectrum is of independent electrons on a finer mesh, with the empty bands raised by HSE06's shift. Tauc's line is fitted where α is 30,000 to 200,000 per cm, and no gap is given where it ends well below the cells' lowest transitions. The index is at 633 nm, from ε∞ in a finite field, with that spectrum's dispersion.", "check_against_measurements": {"summary": "Against measurements on dense films and bulk glasses of oxides and oxynitrides, this method's mean error, and its root-mean-square error in a change, were: density 1% low and 5% (45 cases); Young's modulus 18% low and 21% (29 cases); index 1% high and 3% (34 cases); dielectric constant κ 3% low and 37% (76 cases); Tauc gap 13% low and 23% (31 cases, and 1 with no value). Over amorphous materials of all sorts, they were 1% high and 2% for 50 bond lengths, and 1% high and 13% for 53 coordination numbers. No formation energy or thermal conductivity was compared.", "properties": {"density": {"bar": "met", "least_change_taken_as_resolved": "12%"}, "Young's modulus": {"bar": "missed, with an error in a change of 21% (23% among films), against a bar of 11% and 64% for predicting no change", "least_change_taken_as_resolved": "26%"}, "refractive index": {"bar": "missed, with an error in a change of 4.1% among films, against a bar of 3.5% and 19% for predicting no change", "least_change_taken_as_resolved": "7%"}, "dielectric constant κ": {"bar": "missed, with an error in a change of 37% (45% among films), against a bar of 15% and 90% for predicting no change", "least_change_taken_as_resolved": "57%"}, "Tauc gap": {"bar": "missed, with an error in a change of 23%, against a bar of 9% and 39% for predicting no change", "least_change_taken_as_resolved": "26%"}, "mean bond length": {"bar": "missed, with an error in a change of 2.7% among films, against a bar of 2% and 22% for predicting no change", "least_change_taken_as_resolved": "4%"}, "mean coordination number": {"bar": "missed, with an error in a change of 13% (15% among films), against a bar of 10% and 69% for predicting no change", "least_change_taken_as_resolved": "17%"}}}, "density_g_per_cm3": {"mean": 8.112, "standard_error": 0.091, "cells": 6}, "youngs_modulus_gpa": {"mean": 156.162, "standard_error": 8.99, "cells": 6}, "refractive_index": {"mean": 2.061, "standard_error": 0.014, "cells": 4}, "static_dielectric_constant": {"mean": 18.216, "standard_error": 0.973, "cells": 4}, "tauc_gap_ev": {"mean": 5.408, "standard_error": 0.043, "cells": 4}, "mean_coordination": {"mean": 6.15, "standard_error": 0.05, "cells": 6}, "mean_bond_length_angstrom": {"mean": 2.072, "standard_error": 0.004, "cells": 6}, "formation_energy_ev_per_atom": {"mean": -3.64, "standard_error": 0.006, "cells": 6}, "reuss_lower_bound_on_youngs_modulus_gpa": 140.728, "neighbours": {"Al": {"O": {"number": 4.528, "median_distance_angstrom": 1.803}}, "Hf": {"O": {"number": 6.479, "median_distance_angstrom": 2.105}}, "O": {"Al": {"number": 0.414, "median_distance_angstrom": 1.803}, "Hf": {"number": 2.302, "median_distance_angstrom": 2.105}, "Zr": {"number": 0.5, "median_distance_angstrom": 2.145}}, "Zr": {"O": {"number": 6.567, "median_distance_angstrom": 2.145}}}, "spectrum": {"note": "Near and below the gap it includes the defect states that so fast a quench leaves.", "photon_energy_ev": [4.4, 4.9, 5.4, 5.9, 6.4, 6.9, 7.4, 7.9, 8.4], "epsilon_2": [0.0, 0.0, 0.028, 0.312, 1.101, 2.388, 3.752, 4.664, 5.066]}, "notes_on_the_results": {"remarks": ["HSE06's highest filled and lowest empty levels at Γ, which may be a defect's, lie 5.18, 5.33, 5.25, 5.36 eV apart in the cells. It puts the six levels on each side of the gap 1.15 eV further apart, on average, than r²SCAN does.", "Tauc's line is fitted to the cells' mean r²SCAN spectrum of independent electrons, raised by that much, where α is 30,000 to 200,000 cm⁻¹. α first reaches 10,000 cm⁻¹ at 5.60 eV and 100,000 cm⁻¹ at 6.30 eV.", "The cells' own indices are 2.042, 2.077, 2.093, 2.032, and those cells' mean density is 8.101 g/cm³."]}, "run_times": ["melt and quench on the learned potential PET-MAD-S 1.6 (with VASP's single points, to correct its pressure), 6 runs (99 to 102 atoms): 6,342 to 9,926 s each on 4 vCPUs (AMD EPYC).", "r²SCAN+rVV10 relaxation in VASP, 6 runs (99 to 102 atoms): 265 to 490 s each on 16 vCPUs (AMD EPYC, Intel Xeon).", "r²SCAN response to a field in VASP, 4 runs (99 to 102 atoms): 1,349 to 1,772 s each on 16 vCPUs (AMD EPYC).", "r²SCAN+rVV10 force constants in VASP, 4 runs (99 to 102 atoms): 334 to 798 s each on 16 vCPUs (AMD EPYC, Intel Xeon).", "r²SCAN+rVV10 elastic constants in VASP, 6 runs (99 to 102 atoms): 927 to 1,317 s each on 16 vCPUs (AMD EPYC, Intel Xeon).", "HSE06 levels in VASP, 4 runs (99 to 102 atoms): 146 to 324 s each on 16 vCPUs (AMD EPYC, Intel Xeon).", "r²SCAN optical spectrum in VASP, 4 runs (99 to 102 atoms): 545 to 738 s each on 16 vCPUs (AMD EPYC, Intel Xeon)."]}